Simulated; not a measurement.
{"formula": "Mn12SiP3", "space_group": "P1", "property": "relaxed structure and formation energy", "method": {"name": "r²SCAN", "program": "dft", "known_error": "On magnetic metals in our tests, it missed measured formation enthalpies by 0.08 eV per atom and volumes by 2% on average. Its competing phases and elements may have used any of our builds. Put on one zero, their energies agreed within 0.13 meV per atom in nine of ten, but about one magnetic run in fifty ended in another state."}, "notes": ["A learned potential took the relaxation's first steps, and DFT finished it. No distortion of lower symmetry was looked for, except any that an order of spins or orbitals brings, so the crystal may be unstable against one.", "The hull is built from a list of measured and predicted phases of these elements, in the same method. Most of those were relaxed by a learned potential and then loosely by DFT, which in a few left the potential's cell as it was.", "In our tests the cohesive energies of 22 transition metals missed by 0.4 eV per atom on average, and a compound carries its elements' errors in proportion.", "The states at the Fermi level are averaged over about 0.1 eV.", "A label such as Mn1 counts that element's sites, in the structure's order.", "Our list of phases has no other structure of this formula, so none was compared.", "The relaxed crystal is itself among the listed phases, one from the Materials Project.", "r²SCAN can give a metal moments that are too large, or that the real one lacks, and can choose the wrong order.", "r²SCAN's large moments on Mn made several metals' volumes over 5% too large in our tests."], "caution": "Some of these results are doubtful; see the notes after them.", "structure": {"cell": {"a": 4.722, "b": 7.069, "c": 7.102, "alpha": 83.6, "beta": 70.79, "gamma": 70.12}, "sites": [["Mn", "1a", 0, 0, 0], ["Mn", "1a", 0.0077, 0.2901, 0.224], ["Mn", "1a", 0.1249, 0.1424, 0.5841], ["Mn", "1a", 0.2855, 0.7688, 0.6362], ["Mn", "1a", 0.3172, 0.5706, 0.281], ["Mn", "1a", 0.4294, 0.9199, 0.2203], ["Mn", "1a", 0.5502, 0.347, 0.5618], ["Mn", "1a", 0.5936, 0.3537, 0.9428], ["Mn", "1a", 0.6454, 0.9815, 0.7988], ["Mn", "1a", 0.8507, 0.9333, 0.4216], ["Mn", "1a", 0.8902, 0.5694, 0.6558], ["Mn", "1a", 0.9452, 0.6295, 1.0041], ["Si", "1a", 0.1617, 0.2936, 0.8573], ["P", "1a", 0.4362, 0.7155, 0.9501], ["P", "1a", 0.5351, 0.2032, 0.2666], ["P", "1a", 0.7429, 0.6253, 0.3634]], "relaxed_in": "r²SCAN", "before_relaxation": {"source": "a calculated one from the Materials Project", "space_group": "P1", "cell": {"a": 4.483, "b": 6.697, "c": 6.752, "alpha": 83.67, "beta": 70.9, "gamma": 70.65}, "sites": [["Mn", "1a", 0, 0, 0], ["Mn", "1a", 0.0255, 0.2781, 0.2239], ["Mn", "1a", 0.1239, 0.1415, 0.5772], ["Mn", "1a", 0.2881, 0.767, 0.6291], ["Mn", "1a", 0.3147, 0.5732, 0.2793], ["Mn", "1a", 0.444, 0.9085, 0.2127], ["Mn", "1a", 0.5711, 0.348, 0.5533], ["Mn", "1a", 0.6221, 0.3386, 0.9278], ["Mn", "1a", 0.6576, 0.9808, 0.7856], ["Mn", "1a", 0.8606, 0.9338, 0.4202], ["Mn", "1a", 0.9049, 0.5686, 0.6538], ["Mn", "1a", 0.9608, 0.6367, 0.9929], ["Si", "1a", 0.1841, 0.2912, 0.8563], ["P", "1a", 0.4485, 0.705, 0.9415], ["P", "1a", 0.5313, 0.2086, 0.2681], ["P", "1a", 0.7654, 0.6185, 0.3528]]}}, "values": {"formation_energy_eV_per_atom": -0.338, "energy_above_hull_meV_per_atom": 44, "cohesive_energy_eV_per_atom": 3.69, "band_gap_eV": 0.0, "states_at_fermi_level_per_eV_per_atom": 0.61, "unenhanced_sommerfeld_coefficient_mJ_per_K2_per_mol_of_atoms": 1.45, "density_g_per_cm3": 6.16, "volume_Å3_per_atom": 13.16, "magnetic_order": "antiferromagnetic", "kind_of_order_is_decided_in_this_method": true, "net_moment_μB_per_formula_unit": 0.0, "dimensions_of_bonding": 3, "is_polar": true, "nearest_neighbours_Å": {"Mn–P": 2.3, "Mn–Si": 2.38}, "neighbours": {"Mn1": "2 P at 2.30 and 2.49 Å, 1 Si at 2.45 Å and 10 Mn at 2.57 to 2.95 Å", "Mn2 and Mn12": "3 P at 2.41 to 2.49 Å, 1 Si at 2.44 to 2.46 Å and 8 Mn at 2.61 to 2.98 Å", "Mn3": "1 Si at 2.40 Å, 12 Mn at 2.51 to 3.14 Å and 1 P at 2.55 Å", "Mn4": "2 P at 2.38 and 2.51 Å and 10 Mn at 2.51 to 2.97 Å", "Mn5": "4 P at 2.42 to 2.48 Å and 8 Mn at 2.66 to 2.96 Å", "Mn6": "3 P (1 at 2.30, 1 at 2.45 and 1 at 2.51 Å) and 10 Mn at 2.61 to 2.97 Å", "Mn7 and Mn11": "1 Si at 2.38 to 2.53 Å, 2 P at 2.35 to 2.54 Å and 10 Mn at 2.61 to 2.91 Å", "Mn8": "2 P at 2.39 and 2.41 Å, 2 Si at 2.44 and 2.48 Å and 10 Mn at 2.67 to 3.13 Å", "Mn9": "1 P at 2.40 Å, 1 Si at 2.53 Å and 10 Mn at 2.55 to 2.91 Å", "Mn10": "2 P at 2.40 and 2.50 Å and 12 Mn at 2.55 to 3.14 Å", "Si": "9 Mn at 2.38 to 2.53 Å", "P1, P2 and P3": "9 Mn at 2.30 to 2.55 Å"}, "lowest_mixture_of_other_formulas": [{"formula": "Mn2P", "space_group": "Pnma", "share_of_atoms": 0.562, "formation_energy_eV_per_atom": -0.553, "structure_is_by_analogy": true}, {"formula": "Mn3Si", "space_group": "I4/mmm", "share_of_atoms": 0.25, "formation_energy_eV_per_atom": -0.283, "structure_is_from": "our own calculations"}, {"formula": "Mn", "share_of_atoms": 0.188}], "energy_above_that_mixture_meV_per_atom": 44}, "notes_on_the_results": {"notes": ["Through its 1 to 4 P, each Mn shares edges with 0 to 7 Mn, and corners with 8 to 18 Mn (Mn–P–Mn 66 to 149°). That count leaves out Si.", "The formation energy is relative to antiferromagnetic δ-Mn (lower in r²SCAN than its usual form), diamond Si and black P (measured enthalpies usually start from red P or else from white P, which lies higher).", "The Mn₂P in the mixture lies 18 meV per atom below a measured form, which is in space group P-62m (COD 1539073).", "A non-collinear magnetic order, of which none was calculated, is likely to be lower."]}, "run_times": {"relaxation_and_ground_state": ["The learned potential PET-OMat, first guess at the structure, which DFT may not use (16 atoms): 7 s on 4 vCPUs (Intel Xeon).", "r²SCAN single point, 57 runs (spin-polarised): from 18 s (16 atoms, 60 k-points) to 2.8 min (32 atoms, 264 k-points) on 16 vCPUs (AMD EPYC), summing to 52 min.", "r²SCAN relaxation, 6 runs (spin-polarised): from 1.7 min (16 atoms, 270 k-points, 9 steps) to 3.2 min (32 atoms, 120 k-points, 8 steps) on 16 vCPUs (AMD EPYC), summing to 12 min.", "r²SCAN single point with band energies, 2 runs (32 atoms, 264 k-points, spin-polarised): 3.4 min (bands at 150 k-points) and 4.3 min (bands at 149 k-points) on 16 vCPUs (AMD EPYC).", "Together these used 19 vCPU-hours."]}}